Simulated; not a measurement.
{"material": "amorphous SiO₂/largely crystalline HfO₂ with an oxide layer of 50% Ba and 50% Sc", "family": "dipole layers between amorphous silica and largely crystalline hafnia", "design": {"dopant": "Sc", "codopant": "Ba", "share": 50}, "added_cations_1e14_per_cm2": {"Ba": 3.63, "Sc": 3.63}, "method": "Learned potentials made this structure. NEP89 quenched the two films, and PET-MAD relaxed them, and then, with every mass set to 25 u, melted the middle of the stack at 5000 K, held it at 3200 K for 4.5 ps, cooled it to 1400 K in 9 ps and then to 100 K, and relaxed it. r²SCAN at 500 eV (PAW, Γ point, dipole correction) then relaxed it for up to 12 steps, towards 0.12 eV/Å. Atoms tagged 0 stayed where the potentials put them, and those tagged 2 moved as one body. The undoped stacks' and crystalline oxides' values were calculated beforehand in the DFT code, with the same PAW files. A threshold shift is the vacuum step of a blank, which is the same stack with a layer of HfO₂, less this stack's.", "check_against_measurements": "This method missed its check: for six elements, differences between mean shifts were 0.32 V off, where 0.25 was allowed and predicting no change gives 0.44. That supports a large change's direction, and not its size. The other quantities are unchecked. No measured shift was compared for Ba. Measured with Sc alone, in other stacks: −0.05 V for a whole film of its oxide, with fixed charge taken out (Adachi et al., ECS Transactions 11(4), 157, 2007).", "limits": "There is no silicon channel, gate metal or fixed charge, and the layer was put at the interface by hand. The potentials have no explicit long-range electrostatics. PET-MAD's energies favour large dipoles more than r²SCAN's do, so it probably exaggerates differences between layers. The slab's free faces can set its gap. The melt's height is fixed by an assumed volume for each oxide, which the added thickness mostly repeats.", "note": "This is one small glass. Its step scatters from glass to glass by 0.6 to 1.2 V, depending on the layer, so only the mean of many is a prediction. A state's shares are as the DFT code divides it among the atoms, and another division would give other shares.", "zero_of_the_shifts": "The blank only adds HfO₂ to HfO₂, which should shift nothing, yet its vacuum step lies 0.26 ± 0.05 V from that of the stack with no layer, for an unknown cause. So the zero of these shifts is unsure by about that much, and those from the blank were mostly more negative than the measured ones.", "threshold_shift_of_all_cells_V": {"mean": -0.88, "standard_error": 0.081, "cells": 128, "mean_from_the_stack_with_no_layer": -0.615}, "r2SCAN": {"vacuum_step_hafnia_less_silica_eV": 0.308, "slab_gap_eV": 3.438, "highest_filled_state_shares": {"O": 0.94, "Si": 0.0, "Hf": 0.04, "Sc": 0.01, "Ba": 0.01}, "lowest_empty_state_shares": {"O": 0.62, "Si": 0.12, "Hf": 0.01, "Sc": 0.08, "Ba": 0.17}, "threshold_shift_V": -1.677, "largest_force_left_eV_per_angstrom": 0.11, "dopants": {"Ba": {"effective_coordination_number": 4.73, "oxygen_bond_angstrom": 2.634, "share_of_its_oxygens_on_Si": 0.62, "share_of_its_oxygens_on_Hf": 0.44}, "Sc": {"effective_coordination_number": 4.44, "oxygen_bond_angstrom": 2.035, "share_of_its_oxygens_on_Si": 0.47, "share_of_its_oxygens_on_Hf": 0.47}}, "Si_O_Si_bridges": 42, "oxygens_on_one_Si": 12, "O_O_bonds": 0}, "structure_from_the_learned_potentials": {"cell_angstrom": [10.5, 10.5, 29.0], "elements": "O O Si O O O O Si Si O O Si O O O Si O O Si Si Si O O Si O O O Si O O Si Si O O O O O Si Si O O O Si Si O O Si O O Si O O O O O O O O O Si O Si Si O O O O Si Si O O Si Hf O O O Hf Hf O O O Hf O Hf O Hf Hf O O Hf Hf O O O O Hf O O O O Hf Hf O Hf Hf O O O O O O O O O Hf Hf Hf Hf O O O O O Hf O O Hf O O O O Hf O O O Hf Hf O O O Hf O O O Sc Ba O Sc O O O O O O Sc O O Ba Sc Ba O Ba", "tags": "100010111010110001101101111100110011101101010001000101011110010100001000112212121111212222222122211212122112112211121222122111111112122211221221111111111111111111", "positions_angstrom": [[10.124, 3.205, 9.675], [0.514, 7.755, 7.898], [7.578, 5.099, 5.936], [5.448, 2.96, 7.29], [9.666, 1.016, 11.201], [6.96, 9.418, 5.719], [9.81, 0.721, 13.724], [9.843, 4.525, 10.588], [2.677, 0.512, 9.362], [1.35, 4.02, 5.352], [3.377, 8.019, 10.621], [0.034, 3.964, 6.336], [1.294, 1.29, 9.679], [5.079, 9.22, 12.241], [3.249, 5.728, 5.582], [6.077, 6.374, 8.19], [7.47, 6.648, 5.362], [0.599, 7.936, 14.583], [10.196, 1.583, 9.782], [3.808, 7.034, 6.346], [7.359, 3.214, 11.162], [8.235, 4.541, 10.85], [5.039, 7.69, 5.518], [8.759, 1.022, 12.593], [9.948, 5.97, 9.726], [7.847, 9.806, 10.014], [7.467, 2.19, 9.894], [5.075, 4.923, 10.57], [6.71, 7.757, 7.623], [0.316, 5.029, 7.528], [6.979, 0.584, 9.629], [3.526, 9.197, 11.7], [4.504, 6.445, 7.72], [2.979, 3.756, 7.423], [10.426, 5.394, 15.114], [3.178, 0.07, 10.851], [3.223, 8.185, 15.168], [4.164, 3.02, 8.247], [1.907, 8.903, 14.479], [7.907, 2.461, 12.507], [4.05, 3.232, 5.099], [1.988, 6.142, 9.34], [5.555, 2.891, 5.684], [2.568, 3.838, 15.535], [9.461, 0.794, 8.53], [3.743, 1.508, 8.656], [9.966, 0.881, 7.001], [5.759, 0.668, 10.726], [0.534, 10.145, 6.688], [2.902, 4.169, 5.832], [2.411, 9.718, 8.428], [6.028, 6.071, 9.806], [6.595, 4.036, 5.172], [5.95, 3.976, 11.573], [0.008, 2.388, 6.724], [5.103, 1.132, 13.311], [7.489, 10.426, 12.641], [3.811, 5.59, 11.285], [1.503, 6.783, 11.922], [0.559, 6.25, 8.539], [9.084, 4.483, 5.771], [5.864, 0.19, 12.29], [1.488, 8.949, 7.342], [4.503, 3.878, 9.525], [8.576, 0.774, 6.191], [6.12, 1.372, 5.509], [6.996, 5.216, 7.472], [7.029, 0.372, 6.445], [2.592, 6.603, 10.798], [2.605, 8.134, 6.456], [6.599, 0.377, 8.07], [6.583, 7.89, 5.999], [1.52, 2.081, 18.355], [2.901, 9.012, 20.302], [6.502, 5.548, 23.892], [1.583, 0.3, 22.086], [4.251, 3.592, 19.8], [2.694, 9.047, 22.368], [5.287, 1.752, 19.622], [9.36, 3.798, 21.888], [7.828, 0.222, 18.362], [4.311, 7.058, 16.474], [0.218, 2.021, 19.911], [9.602, 3.869, 19.801], [4.06, 2.05, 23.857], [1.836, 5.516, 18.467], [0.108, 0.296, 23.474], [4.113, 0.3, 21.892], [9.309, 2.049, 23.848], [2.697, 2.049, 22.377], [7.944, 5.547, 22.365], [9.307, 5.552, 23.844], [6.504, 9.043, 23.893], [2.829, 2.043, 20.288], [1.251, 2.048, 23.901], [5.359, 0.294, 23.478], [4.111, 3.797, 21.893], [0.083, 9.131, 19.619], [5.612, 8.555, 16.862], [6.83, 3.795, 22.086], [4.238, 7.51, 19.841], [5.357, 7.295, 23.471], [9.019, 2.481, 15.569], [5.358, 3.796, 23.478], [7.946, 2.047, 22.37], [8.294, 5.556, 20.039], [0.431, 5.631, 20.031], [1.58, 3.798, 22.087], [3.258, 5.561, 20.16], [5.282, 9.356, 19.55], [9.358, 7.296, 21.881], [6.83, 0.296, 22.083], [0.412, 3.953, 18.159], [5.687, 5.657, 16.539], [6.924, 2.169, 18.493], [0.105, 3.797, 23.476], [6.926, 8.878, 18.491], [2.694, 5.549, 22.371], [1.25, 5.55, 23.895], [9.362, 0.301, 21.886], [3.227, 7.146, 18.133], [4.108, 7.295, 21.887], [6.503, 2.044, 23.897], [3.849, 0.267, 19.778], [10.489, 0.843, 17.674], [2.916, 0.635, 18.071], [9.522, 0.302, 19.609], [8.211, 2.121, 20.242], [8.354, 5.57, 16.398], [1.338, 2.773, 16.084], [8.11, 8.928, 20.24], [0.105, 7.297, 23.468], [0.4, 6.826, 17.785], [1.577, 7.298, 22.076], [4.06, 9.045, 23.843], [7.944, 9.046, 22.363], [7.154, 5.57, 18.051], [8.339, 3.696, 18.136], [6.828, 7.297, 22.076], [1.252, 9.044, 23.893], [9.721, 7.358, 19.658], [9.309, 9.048, 23.838], [4.059, 5.55, 23.848], [6.0, 6.958, 19.082], [10.451, 1.141, 15.659], [8.308, 7.918, 11.118], [1.676, 10.421, 15.037], [9.703, 4.012, 16.436], [5.926, 4.097, 18.874], [6.226, 1.854, 16.744], [2.668, 5.274, 16.348], [0.109, 4.474, 11.967], [8.391, 7.525, 17.996], [3.845, 2.888, 15.328], [0.926, 5.604, 13.449], [2.92, 3.686, 18.354], [2.468, 9.25, 12.914], [6.38, 3.458, 14.913], [9.86, 6.983, 16.148], [2.447, 1.795, 13.049], [2.186, 4.213, 13.965], [4.388, 0.315, 15.921]]}, "structure_after_r2SCAN": {"cell_angstrom": [10.5, 10.5, 29.0], "elements": "O O Si O O O O Si Si O O Si O O O Si O O Si Si Si O O Si O O O Si O O Si Si O O O O O Si Si O O O Si Si O O Si O O Si O O O O O O O O O Si O Si Si O O O O Si Si O O Si Hf O O O Hf Hf O O O Hf O Hf O Hf Hf O O Hf Hf O O O O Hf O O O O Hf Hf O Hf Hf O O O O O O O O O Hf Hf Hf Hf O O O O O Hf O O Hf O O O O Hf O O O Hf Hf O O O Hf O O O Sc Ba O Sc O O O O O O Sc O O Ba Sc Ba O Ba", "tags": "100010111010110001101101111100110011101101010001000101011110010100001000112212121111212222222122211212122112112211121222122111111112122211221221111111111111111111", "positions_angstrom": [[10.136, 3.217, 9.689], [0.514, 7.755, 7.898], [7.578, 5.099, 5.936], [5.448, 2.96, 7.29], [9.664, 1.018, 11.187], [6.96, 9.418, 5.719], [9.776, 0.617, 13.698], [9.824, 4.544, 10.592], [2.675, 0.515, 9.357], [1.35, 4.02, 5.352], [3.4, 8.019, 10.55], [0.034, 3.964, 6.336], [1.294, 1.301, 9.648], [5.065, 9.198, 12.211], [3.249, 5.728, 5.582], [6.077, 6.374, 8.19], [7.47, 6.648, 5.362], [0.573, 7.918, 14.469], [10.198, 1.592, 9.781], [3.808, 7.034, 6.346], [7.356, 3.197, 11.154], [8.215, 4.53, 10.832], [5.039, 7.69, 5.518], [8.746, 0.99, 12.577], [9.936, 5.976, 9.708], [7.87, 9.772, 9.983], [7.464, 2.172, 9.886], [5.082, 4.922, 10.563], [6.71, 7.757, 7.623], [0.316, 5.029, 7.528], [7.002, 0.555, 9.626], [3.518, 9.184, 11.656], [4.504, 6.445, 7.72], [2.979, 3.756, 7.423], [10.431, 5.414, 15.075], [3.184, 0.07, 10.827], [3.193, 8.139, 15.053], [4.164, 3.02, 8.247], [1.885, 8.885, 14.399], [7.904, 2.434, 12.488], [4.05, 3.232, 5.099], [2.001, 6.126, 9.302], [5.555, 2.891, 5.684], [2.549, 3.855, 15.445], [9.461, 0.794, 8.53], [3.743, 1.508, 8.656], [9.966, 0.881, 7.001], [5.761, 0.629, 10.687], [0.534, 10.145, 6.688], [2.902, 4.169, 5.832], [2.411, 9.718, 8.428], [6.034, 6.064, 9.798], [6.595, 4.036, 5.172], [5.949, 3.968, 11.566], [0.008, 2.388, 6.724], [5.095, 1.13, 13.256], [7.47, 10.398, 12.592], [3.82, 5.603, 11.264], [1.502, 6.805, 11.852], [0.559, 6.25, 8.539], [9.084, 4.483, 5.771], [5.847, 0.166, 12.255], [1.488, 8.949, 7.342], [4.498, 3.876, 9.523], [8.576, 0.774, 6.191], [6.12, 1.372, 5.509], [6.996, 5.216, 7.472], [7.029, 0.372, 6.445], [2.606, 6.612, 10.756], [2.605, 8.134, 6.456], [6.599, 0.377, 8.07], [6.583, 7.89, 5.999], [1.512, 2.108, 18.296], [2.893, 9.029, 20.194], [6.48, 5.566, 23.786], [1.561, 0.318, 21.98], [4.23, 3.611, 19.696], [2.672, 9.065, 22.262], [5.259, 1.777, 19.519], [9.338, 3.817, 21.781], [7.811, 0.24, 18.258], [4.308, 7.067, 16.383], [0.193, 2.048, 19.832], [9.583, 3.89, 19.7], [4.038, 2.068, 23.75], [1.822, 5.54, 18.379], [0.086, 0.315, 23.367], [4.091, 0.319, 21.786], [9.286, 2.068, 23.741], [2.675, 2.068, 22.271], [7.922, 5.566, 22.258], [9.285, 5.571, 23.737], [6.482, 9.061, 23.786], [2.796, 2.067, 20.173], [1.229, 2.066, 23.794], [5.337, 0.313, 23.371], [4.088, 3.815, 21.787], [0.047, 9.152, 19.546], [5.61, 8.562, 16.718], [6.807, 3.814, 21.979], [4.222, 7.537, 19.74], [5.335, 7.313, 23.364], [9.026, 2.48, 15.444], [5.336, 3.814, 23.372], [7.924, 2.065, 22.264], [8.271, 5.586, 19.914], [0.408, 5.644, 19.941], [1.558, 3.816, 21.98], [3.236, 5.581, 20.051], [5.247, 9.386, 19.374], [9.336, 7.315, 21.775], [6.808, 0.315, 21.976], [0.398, 3.974, 18.063], [5.662, 5.653, 16.417], [6.904, 2.185, 18.408], [0.083, 3.816, 23.369], [6.914, 8.895, 18.37], [2.672, 5.568, 22.264], [1.228, 5.569, 23.788], [9.34, 0.32, 21.779], [3.218, 7.164, 18.031], [4.086, 7.314, 21.78], [6.481, 2.062, 23.79], [3.83, 0.285, 19.676], [10.472, 0.872, 17.6], [2.889, 0.658, 17.971], [9.498, 0.326, 19.516], [8.185, 2.136, 20.135], [8.317, 5.562, 16.278], [1.319, 2.788, 15.972], [8.07, 8.923, 20.12], [0.083, 7.316, 23.361], [0.384, 6.855, 17.71], [1.555, 7.316, 21.969], [4.038, 9.064, 23.736], [7.922, 9.065, 22.256], [7.129, 5.58, 17.948], [8.321, 3.706, 18.028], [6.806, 7.315, 21.969], [1.23, 9.063, 23.786], [9.692, 7.377, 19.565], [9.287, 9.067, 23.732], [4.036, 5.569, 23.742], [5.983, 6.987, 18.953], [10.453, 1.148, 15.597], [8.364, 7.932, 11.224], [1.673, 10.396, 14.967], [9.687, 4.008, 16.346], [5.907, 4.118, 18.775], [6.194, 1.867, 16.661], [2.634, 5.287, 16.253], [0.06, 4.545, 11.979], [8.387, 7.545, 17.852], [3.818, 2.897, 15.228], [0.941, 5.681, 13.446], [2.908, 3.707, 18.245], [2.435, 9.229, 12.836], [6.365, 3.47, 14.849], [9.813, 6.995, 16.104], [2.448, 1.79, 13.044], [2.178, 4.237, 13.871], [4.37, 0.315, 15.864]]}, "run_times": ["melt and quench of 2 cells with the learned potential PET-MAD, 64 runs (162 atoms): 1,989 to 7,762 s each on 4 vCPUs (AMD EPYC, Intel Xeon).", "r²SCAN relaxation, 128 runs (162 atoms): 109 to 644 s each on 16 vCPUs (AMD EPYC, Intel Xeon).", "HSE06 single point, 4 runs (162 atoms): 524 to 730 s each on 16 vCPUs (AMD EPYC)."]}